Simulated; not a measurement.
{"film": "amorphous Ga–Zn oxide (Ga:Zn = 1:2)", "defect": "an oxygen vacancy", "method": "Plane-wave PAW DFT in VASP 6.6.1, with the potentials In_d, Ga_d_GW, Zn, O and H, at 450 eV, in a periodic amorphous cell of about 72 metal atoms, made self-consistent at the one k-point (¼, ¼, ¼). Each run begins with a rough one in PBEsol, which in a charged cell gives a BRMIX warning, as it starts from neutral atoms. Every run is a single point at a structure that r²SCAN relaxed in our DFT code, in a cell that a learned potential had quenched. A defect's structure is a minimum from a search about one site. It needn't be the lowest there, nor its charge the stable one. The cell has one defect for about 100 O, and a uniform background cancels any charge. Its O are matched to the perfect film's by the least movement, which also names any vacant site, and a distance from the defect is from the nearest of that site and its H. r²SCAN and LAK are meta-GGAs, and HSE06 is a screened hybrid. A shift is a core electron's binding energy, as XPS sees it, less its element's mean in the perfect cell. An initial-state shift has no hole, and is that of the depth of r²SCAN's 1s level, for the metals too. A shift with the hole comes from the cost in total energy of taking an electron from one atom's O 1s, In 3d, Ga 2p or Zn 2p shell and out of the cell, while the valence electrons relax, without spin, and the atoms and the other core electrons are held. That cost less the 1s level's depth is set against its mean over eight O, or two atoms of that metal, drawn at random from the perfect cell, and the difference is added to the initial-state shift. A defect's cell is aligned with the perfect one on the levels of the half of the atoms that lie furthest from the defect. The atoms described are any hydroxyl's O, the nearest metal to any H on metal and, where electrons are trapped, the nearby metal or pair of metals whose spheres gain most s electrons in r²SCAN. Beside an H, those must also match the metals that hold the electrons in our DFT code. If that leaves no O or no metal, the most changed one is added, which is that within 4 Å whose 1s level the defect moves most, up or down. In, Ga and Zn count as bonded to O within 2.65, 2.35 and 2.5 Å, and to H within 2.45, 2.2 and 2.25, and H to O within 1.3.", "film's_making": "The film is modelled by 7 cubic, periodic and stoichiometric cells of 156 atoms, with no surface and no hydrogen of their own. A learned potential cooled each from a melt, at 30 K/ps from 1,900 to 700 K, at no pressure. Most compositions were cooled more slowly, but those like this one then tend to crystallise. 1 more of this film's cells was dropped for beginning to crystallise. r²SCAN relaxed the cells to zero pressure, though a cube keeps a shear stress of about 1 GPa, and aged them: it put a vacancy (neutral, and +2) or a proton at each O, or a hydride beside each metal atom, relaxed, undid that and relaxed again, and kept any form that was over 0.04 eV lower with no O–O or metal–metal bond. A wider search can still find lower ones. A sputtered or ALD film isn't made so, and its structure may differ.", "known_errors": "An initial-state shift can have the wrong sign beside a defect: in our first 450 or so defects, r²SCAN's hole added 0.4 to 1.0 eV at a hydroxyl, and took 0.3 to 1.0 eV from a metal with trapped electrons, 0.2 ± 0.1 from a hydride's metal and 0.1 ± 0.2 from an O beside a vacancy. Beside a charged defect that was alone, with no free carriers, the shifts would be roughly 0.2 eV higher for each positive charge and lower for each negative one, which can be 100% of them, and that isn't added. The few drawn atoms leave the zero of the shifts with a hole unsure by about 0.04 eV, or 8% of a shift of 0.5 eV. In five defects' cells, a cutoff of 600 eV or four k-points moved r²SCAN's shifts by at most 0.01 eV, or 2% of their mean size. Between gases, such shifts were within about 5% of those of PySCF with all electrons, though each metal had only two or three gases. No larger cell was tried, and no second code has repeated a film.", "lab_check": "Against hydroxyls' measured O 1s shifts in eight crystalline hydroxides and oxyhydroxides, r²SCAN's were 14% (0.16 eV) off on average, mostly too small, which passes our bar of 25%. LAK's and HSE06's were 12% off. In amorphous InGaZnO₄, ZnGa₂O₄ and ZnAl₂O₄, seven separations of O 1s from a metal's line, less the same in that metal's own oxide, were 92% (0.23 eV) off in r²SCAN, which misses that bar, though the sources themselves scatter by 0.1 to 0.3 eV. The shifts of metal–metal bonds in GaSe and InSe had the right sign and were 33% too small, but are too few for a test. No shift at a vacancy or a hydride was checked.", "series": "XPS shifts: oxygen vacancies in amorphous Ga–Zn oxide (Ga:Zn = 1:2)", "cell": {"name": "cell 7, site 107", "atoms_with_no_defect": "Ga24 Zn48 O84", "side_Å": 12.62, "film's_density_g/cm³": 5.14}, "charge": "+2", "metals_about_the_vacant_site_in_the_perfect_film": "GaZn2", "atoms_within_4_Å_of_the_defect_or_described_below,_by_their_numbers_in_this_cell,_xyz_in_Å": "the vacant site: 0.00 0.00 0.00; O 147: 1.24 1.32 0.09; Ga 18: 1.45 -0.11 1.27; O 150: 1.15 -1.81 0.76; Zn 40: -0.78 1.22 -2.17; Zn 32: 2.42 0.97 -1.49; O 93: -2.47 0.85 -1.48; O 96: 0.92 0.62 -2.81; Ga 15: 0.44 2.98 0.20; O 121: 0.86 0.18 2.95; O 95: -0.42 3.11 -1.43; O 108: -2.12 -0.75 2.68; O 135: 2.91 -0.92 -1.86; O 86: 0.50 -2.76 -2.32; Zn 51: 1.43 -1.26 -3.11; O 140: -0.36 3.25 1.79; O 90: 3.32 0.25 1.72; Ga 11: -0.70 -0.39 3.77; Zn 65: -3.21 2.17 -0.45", "about_this_form": ["A wider search in r²SCAN has since found a lower form at this site and charge.", "The perfect film here is a lower form of the cell, to which the search for this defect led, though the drawn atoms are the first form's."], "atoms": [{"line": "O 1s of atom 108", "is": "the most changed O within 4 Å", "neighbours_(and_how_many_O_each_metal_has)": "Ga at 1.83 Å (4 O), Ga at 1.84 Å (4 O), Zn at 2.13 Å (4 O)", "from_the_defect_Å": 3.5, "in_the_perfect_film": "Ga at 1.91 Å (4 O), Ga at 1.94 Å (5 O), Ga at 2.02 Å (4 O), Zn at 2.35 Å (4 O)", "moved_from_there_Å": 0.37, "initial-state_shift_in_r²SCAN_eV": -0.49, "of_which_the_change_from_the_perfect_film_eV": -0.83, "shift_with_the_hole_eV": {"r²SCAN": -0.33, "LAK": -0.3, "HSE06": -0.35}}, {"line": "Ga 2p of atom 11", "is": "the most changed metal within 4 Å", "neighbours": "O at 1.83, 1.85, 1.86 and 2.01 Å; nearest metal Zn at 3.15 Å", "from_the_defect_Å": 3.86, "in_the_perfect_film": "O at 1.82, 1.94, 1.99, 2.02 and 2.08 Å; nearest metal Ga at 2.87 Å", "moved_from_there_Å": 0.55, "initial-state_shift_in_r²SCAN_eV": -0.29, "of_which_the_change_from_the_perfect_film_eV": -0.58, "shift_with_the_hole_eV": {"r²SCAN": -0.33, "LAK": -0.33, "HSE06": -0.35}}], "other_atoms_within_4_Å": {"columns": "the atom (and its neighbours), its distance from the defect in Å, its initial-state shift in r²SCAN, and the change in that from the perfect film, in eV", "rows": ["O 147 (Ga2Zn) 1.81 0.02 0.01", "Ga 18 (4 O) 1.92 -0.35 -0.28", "O 150 (Ga2, was Ga2Zn) 2.27 -0.89 -0.50", "Zn 40 (4 O) 2.61 -0.41 -0.04", "Zn 32 (4 O) 3.00 -0.14 -0.05", "O 93 (Zn3, was Zn4) 3.01 -1.18 -0.27", "O 96 (Zn4) 3.02 -0.13 0.09", "Ga 15 (4 O) 3.02 -0.07 0.07", "O 121 (Ga2Zn, was Ga2Zn2) 3.08 -0.74 -0.47", "O 95 (Ga2Zn) 3.45 -0.15 -0.10", "O 135 (GaZn2) 3.57 -0.58 -0.46", "O 86 (GaZn2) 3.64 -0.43 -0.20", "Zn 51 (4 O) 3.65 -0.37 -0.29", "O 140 (GaZn2) 3.73 -0.27 -0.23", "O 90 (Ga2Zn2, was GaZn2) 3.75 0.40 0.54", "Zn 65 (4 O) 3.90 -0.41 0.09"]}, "initial-state_shifts_in_r²SCAN_of_the_cell's_83_O": {"mean_change_from_the_perfect_film_of_the_11_within_4_Å_eV": -0.22, "greatest_eV": {"here": 0.77, "at_the_same_sites_in_the_perfect_film": 0.78}, "number_over_+0.8_eV": {"here": 0, "at_the_same_sites_in_the_perfect_film": 0}}, "rough_addition_to_the_shifts_beside_the_defect_if_it_were_alone,_with_no_background_or_free_carriers,_as_a_point_charge_in_the_film's_calculated_static_permittivity_eV": 0.5, "mean_seconds_for_one_hole_on_16_vCPUs,_with_the_last_two_starting_from_r²SCAN's_orbitals": {"the start in PBEsol": 188, "r²SCAN": 246, "LAK": 278, "HSE06": 2055}, "run_times": ["r²SCAN ground state, with core levels and field gradients, in VASP, 2 runs (155 to 156 atoms): 368 to 379 s each on 16 vCPUs (AMD EPYC).", "single points with a core hole in r²SCAN, then LAK, then HSE06, in VASP, 2 runs (155 atoms): 2,640 to 2,896 s each on 16 vCPUs (AMD EPYC, Intel Xeon).", "LAK ground state, with core levels and field gradients, in VASP (155 atoms): 347 s on 16 vCPUs (Intel Xeon).", "HSE06 ground state, with core levels and field gradients, in VASP (155 atoms): 3,831 s on 16 vCPUs (AMD EPYC)."]}